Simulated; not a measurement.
{"formula": "LaMoMnSi2", "space_group": "I-4m2", "property": "magnetocrystalline anisotropy and orbital moments", "method": {"name": "r²SCAN with spin–orbit coupling, in the projected form, by second variation, summed by tetrahedra", "program": "dft", "known_error": "On 20 ferromagnetic metals in our tests, given their measured structures and orders, it had the measured easy direction for 16 and the anisotropy constant within a factor of two for 10, but another order can reverse its sign. r²SCAN has no unique form for spins that can tilt. On 60 random magnets with small cells, in the DFT code but with smearing, older PAW data and coarser k-meshes, the spin–orbit part in its multicollinear form, which we trust less, differed from the projected form's by a median of 21%, and had the other sign for 6. In the projected form, second variation came within 10% of self-consistent runs for 56 of the 58 of those that had both."}, "notes": ["The anisotropy field is 2K/M, the magnetic hardness is √(K/μ₀M²), and the bound on the energy product is for a coercivity as large as that field.", "The anisotropy is for 0 K, and includes the dipolar energy. We haven't tested the orbital moments against measurements.", "The remaining notes are on the crystal's structure and ground state.", "r²SCAN can give a metal moments that are too large, or that the real one lacks, and can choose the wrong order."], "values": {"anisotropy_constant_MJ_per_m3": 1.72, "anisotropy_energy_meV_per_magnetic_atom": 1.0, "easy_axis": "c", "direction_is_clear_of_the_k_point_error": true, "anisotropy_field_T": 16, "magnetic_hardness_parameter": 5.6, "bound_on_the_energy_product_kJ_per_m3": 14, "spin_magnetisation_T": 0.26, "orbital_moments_μB": {"spins along c": {"La": -0.02, "Mo": -0.03, "Mn": 0.022}, "spins along a": {"La": -0.018, "Mo": -0.008, "Mn": 0.016}}}, "structure": {"cell": {"a": 4.088, "c": 11.171}, "sites": [["La", "2a", 0, 0, 0], ["Mo", "2c", 0, 0.5, 0.25], ["Mn", "2d", 0, 0.5, 0.75], ["Si", "4e", 0, 0, 0.3817]], "relaxed_in": "r²SCAN", "starting_structure": "a calculated one from the Alexandria database"}, "ground_state": {"method": "r²SCAN", "program": "dft", "energy_above_hull_meV_per_atom": 65, "magnetic_order": "ferrimagnetic"}, "notes_on_the_results": {"notes": ["Spin–orbit coupling is added to the collinear state by second variation. In r²SCAN the spin moments within atomic spheres are La −0.16, Mo −0.61, Mn 3.37, Si −0.05 μB. The magnetic atoms are taken to be those of Mn.", "The easy axis is c. Spins at right angles to it, along a, cost 1.00 meV per magnetic atom more, so K = 1.72 MJ/m³, to within about 0.05 from the k-points and how they are summed.", "In meV per magnetic atom, the energy along a less that along c is made of +0.94 from spin–orbit coupling in second variation with smearing, +0.06 from removing the smearing and +0.00 from the dipolar fields between the atoms (without a sample's shape). Half the change in each element's spin–orbit energy is La +0.26, Mo +0.41, Mn +0.17, Si +0.00. That splits what two elements cause together equally between them, and would add up to the first part if second order were exact.", "Orbital moments are means over a site's atoms, projected on orthogonalised (Löwdin) atomic orbitals, in second variation, and positive where parallel to the atom's spin.", "The dipolar part is summed over the spin density of the run without spin–orbit coupling. It leaves out each atom's field on itself, taking an atom to be all the points that lie nearest to it.", "In its projected form, r²SCAN sees the spin density only along the direction that is being tested, so a tilt of the spins away from that direction has no exchange field.", "The finest k-mesh has 4,096 points. The directions' energies are summed on it by tetrahedra, which have no smearing but converge more slowly with the k-mesh. The density, the spin and orbital moments and the elements' shares have a Gaussian smearing of 0.1 eV. The PAW data and the cutoff, of 528 eV, are the defaults of the DFT code."]}, "run_times": {"this_property": ["r²SCAN single point (5 atoms, 512 k-points, spin-polarised): 19 s on 4 vCPUs (Intel Xeon).", "NumPy and SciPy, dipolar sum over the spin density: 3 s on 4 vCPUs (Intel Xeon).", "r²SCAN single point with force-theorem magnetic anisotropy, continued from the converged state, 2 runs (5 atoms, 512 k-points, spin-polarised): 47 s and 2.0 min (4,096-point k-mesh for the non-self-consistent bands) on 4 vCPUs (Intel Xeon).", "Together these used 13 vCPU-minutes."]}}